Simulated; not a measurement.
{"formula": "Ca2ZnSbP", "space_group": "P2_1/m", "property": "Bader charges", "method": {"name": "r²SCAN+rVV10, with Bader's analysis of the density", "program": "our DFT code", "known_error": "In our tests on over 100 crystals, our DFT code's and VASP's mean charges of an element differed by 0.01 e in the median, and by about 0.3 e at most, in perchlorates, where our DFT code's match a calculation with all the electrons."}, "notes": ["A Bader charge is not an oxidation state: in a salt it's usually smaller, and in an alloy it also counts how the atoms share the space.", "Our own script averages the atoms' charges, and gives any maximum of the density on a bond between two like atoms of a non-metal or metalloid to those atoms.", "The values leave out spin–orbit coupling.", "The remaining notes are on the crystal's structure and ground state.", "Without spin–orbit coupling, a narrow gap in r²SCAN+rVV10 of a compound of Sb, Te, Hg or Tl can be too wide as well as too narrow."], "values": {"mean_charges_e": {"Ca": 1.45, "Zn": 0.16, "Sb": -1.34, "P": -1.71}, "mean_basin_volumes_Å3": {"Ca": 15.1, "Zn": 20.1, "Sb": 47.0, "P": 33.9}}, "structure": {"cell": {"a": 7.346, "b": 4.26, "c": 8.745, "beta": 106.33}, "sites": [["Ca", "2e", 0.1788, 0.25, 0.3925], ["Ca", "2e", 0.2184, 0.25, 0.9718], ["Zn", "2e", 0.5114, 0.25, 0.734], ["Sb", "2e", 0.7028, 0.25, 0.3032], ["P", "2e", 0.8297, 0.25, 0.8224]], "relaxed_in": "r²SCAN+rVV10", "starting_structure": "a calculated one from the Alexandria database"}, "ground_state": {"method": "r²SCAN+rVV10", "program": "our DFT code", "energy_above_hull_meV_per_atom": 44, "magnetic_order": "none"}, "run_times": {"this_property": ["Our DFT code, r²SCAN+rVV10 single point with Bader charges (10 atoms, 150 k-points): 8 s on 16 vCPUs (AMD EPYC)."]}}